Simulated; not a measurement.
{"formula": "TbCoSn", "space_group": "Pnma", "property": "magnetic ground state among collinear orders", "method": {"name": "r²SCAN", "program": "our DFT code", "known_error": "On metals of V to Ni other than oxides and halides in our tests, it told rightly whether a magnet has a net moment or is an antiferromagnet in 82 of 96, made strong magnets' net moments 14% too large on average, and gave moments to 13 of 22 that have no magnetic order. Its competing phases and elements may have used one too. Put on one zero, their energies agreed within 0.13 meV per atom in nine of ten, but about one magnetic run in fifty ended in another state."}, "notes": ["The moments are spins alone, and a site's is that within a sphere whose radius is about 0.4 of its atom's shortest bond.", "The values with spin–orbit coupling rest on a further run, with no atom moved and the spins started along c. All the others leave it out. That run, and the one without it on the same k-points, are VASP's in r²SCAN, since our DFT code can't add it with our PAW files that hold 4f electrons in the core. VASP's hold them there too.", "A real form can lie above another if it is made at high pressure or temperature. DFT can also misrank two forms, as r²SCAN puts rutile above anatase, and hcp Co above bcc.", "Tb is calculated as trivalent, with its 4f electrons held in the core, so their moment and levels are left out. Its PAW file is pslibrary's, regenerated with an added f projector that was set by agreement with VASP.", "r²SCAN puts the magnetic metals Cr, Fe and Co too low in energy beside many of their compounds, so one that has been made can seem unstable, most of all where that element is among its competing phases.", "The ground state's values with spin–orbit coupling are our DFT code's without it, plus the changes that VASP finds in r²SCAN, since our DFT code can't add it with our PAW files that hold 4f electrons in the core.", "r²SCAN can give a metal moments that are too large, or that the real one lacks, and can choose the wrong order."], "caution": "Some of these results are doubtful; see the notes after them.", "structure": {"cell": {"a": 7.4, "b": 4.599, "c": 7.443}, "sites": [["Tb", "4c", 0.0248, 0.25, 0.2108], ["Co", "4c", 0.3437, 0.25, 0.9333], ["Sn", "4c", 0.2071, 0.25, 0.6029]], "relaxed_in": "r²SCAN", "starting_structure": "a calculated one from the Materials Project"}, "values": {"magnetic_order_without_4f_moments": "antiferromagnetic", "kind_of_order_is_decided_in_this_method": true, "net_moment_without_4f_moments_μB_per_formula_unit": 0.0, "site_moments_without_4f_moments_μB": {"Co": [1.64, -1.64]}, "with_spin_orbit": {"sizes_of_spin_moments_without_4f_moments_μB": {"Co": 1.64}}, "without_it_on_the_same_k_points": {"sizes_of_spin_moments_without_4f_moments_μB": {"Co": 1.64}}, "list_of_orders": [{"order": "the ground state's order (spins opposed in none of the Co–Co pairs at 3.41 Å, none at 4.58 Å, all at 4.62 Å and all at 6.04 Å)", "energy_meV_per_magnetic_atom": -55}, {"order": "spins opposed in half of the Co–Co pairs at 3.41 Å, all at 4.58 Å, 2/3 at 4.62 Å and all at 6.04 Å", "energy_meV_per_magnetic_atom": -41}, {"order": "spins opposed in half of the Co–Co pairs at 3.41 Å, all at 4.58 Å, 2/3 at 4.62 Å and none at 6.04 Å", "energy_meV_per_magnetic_atom": -37}, {"order": "spins opposed in half of the Co–Co pairs at 3.41 Å, all at 4.58 Å, 1/3 at 4.62 Å and none at 6.04 Å", "energy_meV_per_magnetic_atom": -37}, {"order": "parallel spins", "energy_meV_per_magnetic_atom": 0}, {"order": "spins opposed in all of the Co–Co pairs at 3.41 Å, none at 4.58 Å, 2/3 at 4.62 Å and none at 6.04 Å", "energy_meV_per_magnetic_atom": 10.6}]}, "measured": ["The measured magnetic order of its Tb atoms is antiferromagnetic, in a modulated, noncollinear pattern, by neutron diffraction, at low temperature (Andre et al., Journal of Alloys and Compounds, 1995). The calculation holds the 4f electrons of Tb in the core, and so leaves out their moments.", "A real order can be non-collinear, or repeat over a longer distance than any of the few arrangements that are calculated."], "ground_state": {"method": "r²SCAN", "program": "our DFT code", "energy_above_hull_meV_per_atom": 64}, "notes_on_the_results": {"notes": ["By their coarse meshes of k-points, the list's energies can be several meV off.", "Another structure of this formula, one built by analogy with a form of TbCoSi, in space group P4/nmm, lies 25 meV per atom below the crystal.", "Spins are parallel out to 3.41 Å, and opposed in 3/4 of the Co–Co pairs at 4.59 Å and in none at 5.67 Å. The spins form (100) layers 1.4 to 2.3 Å apart, two up and two down.", "This is the lowest state found from 13 collinear starts. The list's distances and energies, per Co, are from rougher runs with fewer k-points, on the structure relaxed from parallel spins. With the two compared states relaxed and with the full k-points, this state lies 58 meV per Co below parallel spins. The list leaves out further states, from −35 up."]}}